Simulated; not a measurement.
{"formula": "La3SbTe2", "space_group": "P-3m1", "property": "optical response and colour of a metal", "method": {"name": "r²SCAN+rVV10", "program": "dft", "known_error": "In our tests on 21 metals, its reflectance near 633 nm missed the measured one by 4 percentage points in the median, but by 19 to 28 in copper, TiN and AuAl₂, and in an earlier test by 38 in VN."}, "notes": ["The spectrum is that of independent particles, without local fields or spin–orbit coupling. The free electrons' damping isn't calculated, but taken as 0.1 eV. The transitions between bands are smeared by 0.1 eV, and their lifetimes, which would smooth peaks and dips, are left out.", "A reflectance is a flat surface's at normal incidence, and the colour is that of its mirror reflection in daylight. They and ε are means over polarisations. The film is free-standing and has that mean ε, and the sunlight is AM1.5G. The sphere is far smaller than the wavelength, and a value for a range is a mean over photon energy.", "r²SCAN+rVV10 misplaces the f levels of La, so the transitions from or to them are unreliable.", "The lowest plasmon is taken as the first energy at which ε₁ rises through zero with an ε₂ under 2, or under 5 if that zero is sharp. The strongest peak of energy loss can lie far higher. Over 8 eV ε₁ often grazes zero, so the plasmon can be many eV wide, and another zero could have counted. Its energy hasn't been tested against measurement."], "caution": "The crystal's structure or ground state is in some doubt; see the notes after the results.", "structure": {"cell": {"a": 4.585, "c": 11.237}, "sites": [["La", "1a", 0, 0, 0], ["La", "2d", "1/3", "2/3", 0.3378], ["Sb", "1b", 0, 0, 0.5], ["Te", "2d", "1/3", "2/3", 0.8334]], "relaxed_in": "r²SCAN+rVV10", "starting_structure": "a calculated one from the Open Quantum Materials Database"}, "values": {"unscreened_plasma_energy_of_free_electrons_eV": 4.13, "least_unscreened_plasma_energy_over_polarisations_eV": 3.93, "polarisation_of_plasmon_and_onset": "none, as they are those of the mean ε", "lowest_plasmon_eV": 10.55, "interband_onset_eV": null, "reflectance_percent": {"450 nm": 28, "550 nm": 25, "633 nm": 24, "650 nm": 23}, "permittivity_at_633_nm": {"ε1": 6.0, "ε2": 4.7}, "interband_ε2": {"0.5 eV": 3.5, "0.75 eV": 1.2, "1 eV": 0.82, "1.25 eV": 1.2, "1.5 eV": 2.0, "2 eV": 4.8, "3 eV": 6.4, "5 eV": 8.6}, "colour_CIELAB": {"L*": 58, "a*": 1, "b*": -4, "C*": 4}, "sunlight_absorbed_by_an_opaque_piece_percent": 60, "daylight_through_a_10_nm_film_percent": 58, "width_of_hyperbolic_range_eV": 0.0, "absorption_of_a_small_sphere_in_water_um2_per_um3": {"400 to 700 nm": 12, "700 to 1350 nm": 19}, "mean_interband_ε2_from_800_to_2500_nm": 1.4}, "ground_state": {"method": "r²SCAN+rVV10", "program": "dft", "energy_above_hull_meV_per_atom": 7, "magnetic_order": "none"}, "notes_on_the_results": {"notes": ["The free electrons' plasma energy is 4.13 eV (4.2 across c and 3.9 along c). The mean ε₁ first rises through zero at 1.38 eV, but with an ε₂ of 2.3 that is too damped to count as a plasmon. With such a loss a zero counts only if its width is under a fifth of its energy, and this one's width is 0.30 eV. The lowest zero that is sharp, or has little loss, is the plasmon at 10.55 eV.", "Up to 8 eV, the mean ε₂ of the transitions between bands has a local peak of 9.4 at 4.8 eV. It is already over 1 at 0.3 eV, the lowest energy that is looked at, so no onset is given. But it falls under 1 higher up. Counting only energies below 5 eV, it stays there longest from 0.86 eV, and that stretch ends at 1.17 eV. A clear window, in which it stays under 1 just above the plasmon, is looked for only where the plasmon lies under 5 eV.", "At 633 nm, depending on the polarisation, it reflects 25% across c and 23% along c, a contrast of 3 points by the unrounded values.", "Between 0.5 and 5 eV, a small sphere of it in water absorbs with its most prominent peak at 1.21 eV, where its cross-section for each volume is 61 μm² per μm³ and ε is −3.8 + 1.9i for the polarisation that absorbs most. The sphere's plasmon needs ε₁ near −3.5 and a small ε₂.", "From 5.93 eV to 6.26 eV, ε₁ is negative for one polarisation and positive for another, and that is the widest of several such stretches. But to count as hyperbolic it has to be larger in size than ε₂ in both, and no such range is 0.05 eV wide. Within that stretch it comes nearest at 6.04 eV, where ε is 0.28 + 7.1i across c and −0.80 + 7.5i along c.", "The remaining notes are on the crystal's structure and ground state.", "The crystal lies 7 meV per atom above another structure of this formula, one from Alexandria in space group Immm."]}, "run_times": {"this_property": ["r²SCAN+rVV10 single point with independent-particle optics (6 atoms, 400 k-points, 132 bands, k·p interpolation between the k-points): 93 s on 4 vCPUs (Intel Xeon)."]}}